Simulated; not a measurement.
{"formula": "BaTi2O5", "space_group": "Pnma", "property": "point defect", "of": {"defect": "Fe on Ti's site", "site": ["Ti", "4c", 0.2662, 0.25, 0.8974]}, "method": {"name": "r²SCAN supercell at one k-point, searched from several starting structures in PBEsol, relaxed in VASP, given its energies by single points in our DFT code, corrected for its size, and set against HSE06's band edges", "program": "VASP 6.6.1 for the supercells' structures, with our DFT code for their energies, our DFT code for the band edges and the permittivity, our DFT code for the search for higher spins, and pydefect 0.10.1 for the correction", "known_error": "Twenty-nine levels of Ti to Cu, nearly all in tetrahedral semiconductors, were 0.2 eV from measured ones on average, but both in gaps of over 3.5 eV were 0.8 too high; formation energies were 0.5 eV off for Schottky and Frenkel pairs, nearly all in halides, and a like calculation of neutral oxygen vacancies was 0.8 eV off. All those tests but the oxygen vacancies' had VASP's energies for the supercells, and not our DFT code's. For those energies the cells weren't relaxed again in our DFT code, which would usually change the energies only slightly. A capture's relaxation and emission peak are more sensitive to that."}, "notes": ["Where Fe has a partly filled d or f shell, its levels are less sure, since r²SCAN misplaces such a shell.", "The remaining notes are on the crystal's structure and ground state.", "In a wide-gap oxide of Ti, V, Nb, Ta, Mo or W, the gap in r²SCAN is typically 0 to 15% below the measured edge of absorption, by our tests."], "caution": "Some of these results are doubtful; see the notes after them.", "values": {"host_band_gap_eV": 4.54, "stable_charges": null, "transition_levels": [{"charges": "+3/+2", "above_valence_band_eV": null, "below_conduction_band_eV": null}, {"charges": "+2/+1", "above_valence_band_eV": null, "below_conduction_band_eV": null}, {"charges": "+1/0", "above_valence_band_eV": 1.68, "below_conduction_band_eV": 2.85}, {"charges": "0/-1", "above_valence_band_eV": 2.32, "below_conduction_band_eV": 2.21}, {"charges": "-1/-2", "above_valence_band_eV": 4.11, "below_conduction_band_eV": 0.43}], "formation_energy_with_fermi_level_at_valence_band_top_eV": {"+3": null, "+2": null, "+1": -0.77, "0": 0.91, "-1": 3.23, "-2": 7.34}, "formation_energy_with_fermi_level_in_mid_gap_eV": 0.91, "growth_for_these_energies": {"favours_the_defect": "most", "chemical_potentials_from_elements_at_0_K_eV": {"Fe": -2.57, "Ti": -7.92}, "in_equilibrium_with": ["O₂ gas at 1000 K and 1 bar", "solid BaTiO₃ from the Materials Project", "solid Fe₂O₃ from the Materials Project"]}, "unpaired_electrons": {"+3": 1, "+2": null, "+1": 3, "0": 4, "-1": 5, "-2": 4}, "capture_of_a_carrier": {"charge_before": -1, "captures": "hole", "zero_phonon_line_eV": 2.32, "relaxation_energy_eV": 1.1, "mean_phonon_energy_meV": 57, "huang_rhys_factor": 19.3, "classical_barrier_to_nonradiative_capture_eV": 0.34, "emission_peak_if_radiative_eV": 1.22, "emission_width_at_300_K_eV": 0.66}}, "structure": {"cell": {"a": 10.304, "b": 3.919, "c": 10.913}, "sites": [["Ba", "4c", 0.05, 0.25, 0.177], ["Ti", "4c", 0.1468, 0.25, 0.5923], ["Ti", "4c", 0.2662, 0.25, 0.8974], ["O", "4c", 0.0996, 0.25, 0.9246], ["O", "4c", 0.1992, 0.25, 0.417], ["O", "4c", 0.2654, 0.25, 0.7201], ["O", "4c", 0.3258, 0.25, 0.0694], ["O", "4c", 0.4893, 0.25, 0.8508]], "relaxed_in": "r²SCAN", "starting_structure": "a calculated one from the Materials Project"}, "ground_state": {"method": "r²SCAN", "program": "our DFT code", "energy_above_hull_meV_per_atom": 1, "magnetic_order": "none"}, "notes_on_the_results": {"notes": ["Charges from +4 to −4 were calculated, in a supercell of 96 atoms whose images lie 10.3 Å apart. There, at one mean-value k-point, away from Γ, VASP relaxed 44 defect structures with PBEsol, and then, with r²SCAN, the best at each charge that the defect held. A relaxation stops, often at its first step in the second functional, once it is predicted to gain under 4 meV more in the first or 8 meV in the second, and that gain is counted. One that runs out of steps may have up to 50 meV left. The size correction (after Kumagai and Oba) uses a static permittivity of 15 to 25 by axis. Of two sites it is on the one that is lowest at a charge of −2, by 0.34 eV in PBEsol. Its other charges were started only there, and on another site its levels may differ.", "Aligned by the mean electrostatic potential, HSE06's valence-band top lies 0.69 eV below r²SCAN's, and its conduction-band bottom 0.57 eV above r²SCAN's, whose gap is 3.28 eV with the supercell's settings. Unless it is said below, a deep level stays put while those edges move, so its depth changes by that edge's shift.", "The formation energies and levels are from single points in our DFT code with r²SCAN, at the same k-point, on the structures that VASP relaxed: the perfect cell's and the defect's at charges of +4, +3, +2, +1, 0, −1 and −2. The elements' energies are our DFT code's too, as the chemical potentials are. The structures, the spins, the orbitals that decide which states count and the relaxation that follows a capture are VASP's. So are r²SCAN's own gap and band edges above, and the energy by which the perfect crystal traps a carrier, which therefore compares only roughly with the energies here.", "At a charge of −2, with four unpaired electrons and 84% of the atoms' spin on one Fe, it has 5 O at 1.85 to 2.12 Å, where Ti had 5 O at 1.74 to 2.00 Å. At a charge of −1, with five unpaired electrons and 83% of the atoms' spin on one Fe, it has 5 O at 1.81 to 2.07 Å, where Ti had 5 O at 1.74 to 2.00 Å. At a charge of 0, with four unpaired electrons and 84% of the atoms' spin on one Fe, it has 6 O at 1.72 to 2.08 Å, where Ti had 5 O at 1.74 to 2.00 Å. At a charge of +1, with three unpaired electrons and 83% of the atoms' spin on one Fe, it has 6 O at 1.70 to 2.03 Å, where Ti had 5 O at 1.74 to 2.00 Å. At a charge of +3, with one unpaired electron and 64% of the atoms' spin on one Fe, it has 6 O at 1.73 to 1.94 Å, where Ti had 5 O at 1.74 to 2.00 Å, and lies 0.5 Å off the site, and one O atom has moved 0.9 Å off its site.", "These energies put the crystal 1 meV per atom above its competing phases of other formulas, which is within the functional's error, so it is taken as level with them, which narrows the chemical potentials' range or fixes them.", "Where a closed shell's last filled and first empty orbitals lay close in energy and were at least partly localised, our DFT code relaxed it in r²SCAN both without spin and as a triplet. For the charge of +4, where they lay 0.05 eV apart, the triplet puts a hole into the valence band, and so isn't counted as a state of the defect; its total energy is 1.33 eV lower than the closed shell's. With the true, wider gap the defect might hold such a triplet, so the spin at +4 is unsure in r²SCAN. For the charge of +2, where they lay 0.05 eV apart, the triplet puts a hole into the valence band, and so isn't counted as a state of the defect; its total energy is 1.45 eV lower than the closed shell's. With the true, wider gap the defect might hold such a triplet, so the spin at +2 is unsure in r²SCAN. No state with opposed spins and no net moment was sought.", "For the charge of +4 and +2 the higher spin is passed over only for how its spread carriers are counted. With the true, wider gap the defect might hold them otherwise than in r²SCAN, and that spin might then be the lower. So the energy at a charge of +4 or +2 turns on that, and isn't settled. That leaves the list of stable charges and the level (+3/+1) unsettled.", "At a charge of −1 the defect can capture a hole from the valence-band top, which frees 2.32 eV. The atoms then move, by 2.7 amu^½ Å in mass-weighted distance, and give 1.10 eV to phonons, so the emission peaks at 1.22 eV. Of that relaxation, 0.29 eV is the correction for the cell's size, mostly for the ions' polarisation beyond it. The motion and its forces are only those within the cell. By the forces that set off that motion, the phonons' mean energy is 57 meV, and so the Huang–Rhys factor is 19. That makes the band 0.59 eV wide at half its height in the cold, and 0.66 eV at 300 K. The two states' parabolas cross 0.34 eV up, which is the classical barrier to capture without light. Any error in HSE06's gap passes into these energies. Stiff modes rule the phonons' mean energy, so the Huang–Rhys factor is a lower bound. This isn't the light of a transition within Fe's own d or f shells, which wasn't calculated. The hole is taken from its band's edge, though by this method it first traps itself in this crystal, by 0.64 eV, which would lower the zero-phonon line by as much. In our tests in GaN, this method's emission peaks were 0.15 to 0.9 eV too low.", "This method gives each carrier all of its band edge's move from r²SCAN to HSE06, or none of it, though a carrier may really take a part. Carriers that several atoms near the defect share are given none, which may leave the calculated state too low at a charge of +4, +3, +2 and +1. So the energy at a charge of +4, +3 or +2 turns on that, and isn't settled. That leaves the same results unsettled.", "The closed shell at a charge of +2 came out unstable beside a stable open one, from whose structure it wasn't started. So a lower form or spin of it may have been missed, and its energy and levels aren't settled.", "These numbers aren't settled, and are only for information. The charges that came out stable are +3, +1, 0, −1 and −2. With the Fermi level at the valence-band top, the formation energy came out at −0.75 eV at a charge of +4, −1.02 eV at +3 and 0.24 eV at +2. Counted from the valence-band top, the runs put the level (+3/+1) at 0.12 eV.", "O₂ is taken as no richer than at 1000 K and 1 bar, and all else is at 0 K. With the Fermi level less than 0.77 eV above the valence-band top, or less than 1.31 eV below the conduction-band bottom, its energy is below zero, so it would form until it had pushed the Fermi level back.", "The level (−1/−2) lies inside r²SCAN's own conduction band, and would leave the gap if it moved with that edge to HSE06's. By this method, the last hole at a charge of +2 is bound hardly more deeply, if at all, than one that traps itself in the perfect crystal, which gains 0.64 eV with its self-interaction avoided. So it may belong or pass to the host, and that charge may not be stable. Its structure at a charge of +2 isn't described here, and may differ by bonds that are broken or made. Only the nearest neighbours are listed, so longer bonds may be left out. In such a compound of Ti, HSE06's gap may be too wide as well as too narrow, and the levels' depths err with it. The edges' error also passes into the formation energies of charged states, and of those with a shallow or localised carrier."]}, "run_times": {"this_property": ["Our DFT code, r²SCAN single point, 9 runs: from 22 s (32 atoms, 24 k-points) to 5.4 min (96 atoms, 1 k-point, spin-polarised, charged cell) on 4 vCPUs, summing to 25 min.", "Our DFT code, HSE06 single point with band energies (32 atoms, 12 k-points, bands at 1 k-point): 1.8 min on 16 vCPUs (AMD EPYC).", "Our DFT code, r²SCAN single point with band energies (32 atoms, 48 k-points, bands at 4 k-points): 11 s on 16 vCPUs (AMD EPYC).", "Our DFT code, r²SCAN DFPT Γ-point phonons, permittivity and Born charges with their ground state (32 atoms, 24 k-points, further k-points of its own for the field's response): 1.7 min on 16 vCPUs (AMD EPYC).", "pydefect, finite-size charge corrections, 50 runs: 2 to 4 s each on 4 vCPUs, summing to 2.1 min.", "Our DFT code, r²SCAN relaxation of a supercell's atoms, to compare its spins, 4 runs (96 atoms, 1 k-point): from 5.7 min (5 steps) to 21 min (spin-polarised, 5 steps) on 4 vCPUs (Intel Xeon), summing to 54 min.", "Its runs, timed or not, include those on the perfect crystal, and any on an element, but not those behind its hull of competing phases."]}}